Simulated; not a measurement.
{"formula": "Sr3Co4Si4", "space_group": "I-43m", "property": "magnetic ordering temperature, exchange couplings and magnons", "method": {"name": "r²SCAN linear response, with a classical Monte Carlo", "program": "The DFT code and UppASD 6.0.2"}, "notes": ["The spins are turned slightly, with all the electrons free to relax, and the energy is mapped on E = −Σ J e·e over pairs of unit vectors, so a positive J favours parallel spins.", "The Curie–Weiss temperature is much rougher than an ordering temperature, and can have the wrong sign where couplings compete.", "A coupling's neighbours are the number of such pairs that an atom of its first site has, on average.", "The remaining notes are on the crystal's structure and ground state.", "r²SCAN puts the magnetic metals Cr, Fe and Co too low in energy beside many of their compounds, so one that has been made can seem unstable, most of all where that element is among its competing phases."], "caution": "Some of these results are doubtful; see the notes after them.", "structure": {"cell": {"a": 7.331}, "sites": [["Sr", "6b", 0, 0.5, 0.5], ["Co", "8c", 0.1306, 0.1306, 0.1306], ["Si", "8c", 0.3156, 0.3156, 0.3156]], "relaxed_in": "r²SCAN", "starting_structure": "a calculated one from the Alexandria database"}, "values": {"neel_temperature_K": 225, "mean_field_temperature_K": 339, "curie_weiss_temperature_K": -176, "model_keeps_the_order": true, "magnon_bandwidth_meV": 232, "mean_spins_with_what_they_induce_μB": {"Co": 0.85}, "chief_couplings": [{"pair": "Co–Co", "distance_Å": 2.71, "neighbours": 3, "spins": "parallel", "J_meV": 1.4}, {"pair": "Co–Co", "distance_Å": 4.42, "neighbours": 6, "spins": "opposed", "J_meV": -10.0}, {"pair": "Co–Co", "distance_Å": 6.35, "neighbours": 2, "spins": "opposed", "J_meV": -12.2}, {"pair": "Co–Co", "distance_Å": 6.35, "neighbours": 6, "spins": "opposed", "J_meV": 0.8}, {"pair": "Co–Co", "distance_Å": 6.9, "neighbours": 12, "spins": "opposed", "J_meV": 0.6}, {"pair": "Co–Co", "distance_Å": 7.66, "neighbours": 3, "spins": "parallel", "J_meV": 3.6}, {"pair": "Co–Co", "distance_Å": 7.81, "neighbours": 6, "spins": "parallel", "J_meV": 0.9}, {"pair": "Co–Co", "distance_Å": 9.44, "neighbours": 6, "spins": "parallel", "J_meV": -0.9}]}, "ground_state": {"method": "r²SCAN", "program": "dft", "energy_above_hull_meV_per_atom": 84, "magnetic_order": "antiferromagnetic"}, "notes_on_the_results": {"notes": ["The state that began with all its spins parallel has lost its moments, and lies 9.1 meV per spin above this order in r²SCAN, which is far less than parallel spins do in the model. So its spins don't follow the model, and none of these values can be relied on.", "In this calculation it is a metal.", "All of one atom's couplings add up to: Co +87.7 meV. In such a sum each counts as positive where it favours this order. The model fades them out between 12 and 24 Å, and each sum is of the faded ones, though the chief couplings are given whole. In the model, parallel spins lie 67 meV per spin above this order, with the structure held.", "In the model this order is stable against every small turn, so no spiral, canting or other order lies lower. But the DFT code, with all the couplings that its k-mesh gives and none faded out, warned that the order is unstable. So it is doubtful that the order holds, though the model keeps it.", "Moments this small change their size as they turn, which the model leaves out, so the temperatures may be wrong by a factor of two or more.", "The magnons are from linear spin-wave theory without anisotropy, and the long waves depend too much on distant couplings to be settled. The higher magnons would be broadened by the electrons' spin flips. The model holds these small moments at a fixed size, so its magnons may be far off.", "The response is on a k-mesh of 256 points, with a smearing of 0.1 eV.", "A metal's distant couplings converge slowly. In our test on 142 metals of up to 16 atoms, by the force theorem, a k-mesh 1.5 times as fine, with the couplings faded out by 36 Å, changed the mean-field temperature by a median 1%. It changed those stiffnesses and magnon speeds that we would give as values by a median 3%, and one in ten by over 14%, and it reversed the order's stability against small turns in 9 of the metals.", "The remaining notes are on the crystal's structure and ground state.", "DFT often gives a metal weak moments that the real one lacks, so this one's may not be real."]}, "run_times": {"this_property": ["r²SCAN single point (22 atoms, 54 k-points, spin-polarised, light settings): 33 s on 4 vCPUs (Intel Xeon).", "r²SCAN single point with exchange couplings (22 atoms, 256 k-points, spin-polarised): 9.9 min on 16 vCPUs (Intel Xeon).", "UppASD, classical Heisenberg Monte Carlo temperature scan with the model's ground state and spin waves (8 spins and 4,668 couplings per cell, supercells of some thousands of spins): 4.4 min on 4 vCPUs (AMD EPYC).", "Together these used 3.0 vCPU-hours."]}}